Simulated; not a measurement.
{"formula": "NiMnCl4", "space_group": "P2/m", "property": "refractive index and optical absorption", "method": {"name": "r²SCAN+U+rVV10 by independent particles, moved to HSE06's gap, without excitons, local fields, phonons or spin–orbit coupling", "program": "dft", "known_error": "We have no test on magnets, and in our tests on 54 other crystals with direct gaps over 1.2 eV, it missed the refractive index measured below the gap by 3% on average."}, "notes": ["In a magnet one shift for all transitions is crude, and those within an ion's own shell, which colour many such crystals, are missing. Local fields would lower the index and the absorption most for light polarised perpendicular to its layers. In our tests on four layered semiconductors, that index less the one within the layers was 0.2 to 0.6 too high, so a large birefringence may be half the real one, and a small one many times too small or of the wrong sign.", "The onsets share the error of HSE06's gap. In our tests on 44 magnetic insulators of 3d metals, HSE06 missed the measured gap, mostly an edge of absorption, by 0.7 eV on average, and was usually too wide.", "The remaining notes are on the crystal's structure and ground state.", "In our tests on five chlorides and bromides, the gap in r²SCAN with a U was up to 1.5 eV too narrow.", "r²SCAN+U+rVV10 can choose the wrong magnetic order, or give one to a crystal that really has none."], "caution": "Some of these results are doubtful; see the notes after them.", "structure": {"cell": {"a": 6.209, "b": 3.567, "c": 5.784, "beta": 89.78}, "sites": [["Ni", "1a", 0, 0, 0], ["Mn", "1e", 0.5, 0.5, 0], ["Cl", "2m", 0.3208, 0, 0.7599], ["Cl", "2n", 0.1539, 0.5, 0.2317]], "relaxed_in": "r²SCAN+U+rVV10 (U = 2.4 eV on Ni and 1.7 eV on Mn)", "starting_structure": "a calculated one from the Alexandria database"}, "values": {"refractive_index_at_long_wavelengths": 1.86, "electronic_permittivity": 3.47, "refractive_index_at_589_nm": 1.9, "refractive_index_at_589_nm_by_polarisation": {"along c": 1.86, "along a": 1.91, "along b": 1.92}, "birefringence_at_long_wavelengths": 0.057, "birefringence_at_589_nm": 0.062, "abbe_number": 35, "onset_of_direct_absorption_at_1_per_μm_eV": 3.89, "onset_above_band_gap_eV": 0.29, "onset_of_direct_absorption_at_10_per_μm_eV": 5.08, "direct_absorption_at_589_nm_per_μm": 0, "efficiency_of_an_ideal_solar_cell_0.5_μm_thick_by_direct_absorption_percent": 0.2}, "ground_state": {"method": "r²SCAN+U+rVV10", "program": "dft", "energy_above_hull_meV_per_atom": 12, "magnetic_order": "antiferromagnetic"}, "notes_on_the_results": {"notes": ["Every transition is moved up by 1.05 eV, which makes the least direct gap 3.72 eV, as in HSE06. The band gap in HSE06 is 3.61 eV, and without phonons nothing is absorbed between the two.", "The transition across r²SCAN+U+rVV10's least direct gap is weak: its Kane energy 2|p|²/m is 0.02 eV, as a mean over polarisations. The first transition at that point whose mean Kane energy is 1 eV or more lies 2.86 eV higher.", "Some polarisation reaches 1 per μm at 3.85 eV, but from 4.32 to 4.57 eV none does, and only at 4.76 eV do they all. The first polarisation lies at 30° from c and the last at 34° from c, 4° apart. In between, the strongest absorption falls back to 0.02 per μm, at 4.45 eV.", "Up to 11 eV, the mean ε₂, smoothed by 0.1 eV, has 5 peaks, of which the lowest in energy and the most prominent are 0.27 at 4.1 eV, 1.5 at 5.2 eV, 3.2 at 7.8 eV and 4.7 at 9.4 eV.", "A weaker band lies below the main absorption, and the onset at 1 per μm may be either's."]}, "run_times": {"this_property": ["HSE06 single point with band energies (12 atoms, 30 k-points, bands at 10 k-points, spin-polarised): 45 s on 16 vCPUs (Intel Xeon).", "r²SCAN+U+rVV10 single point with independent-particle optics (12 atoms, 144 k-points, 130 bands, k·p interpolation between the k-points, spin-polarised): 96 s on 16 vCPUs (Intel Xeon).", "r²SCAN+U+rVV10 single point with independent-particle optics (12 atoms, 144 k-points, 1 k-point for the optics, 43 empty bands, spin-polarised): 34 s on 16 vCPUs (Intel Xeon).", "Together these used 47 vCPU-minutes."]}}